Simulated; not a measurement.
{"formula": "Y3ZnSi3", "space_group": "Imm2", "property": "magnetic moments under pressure", "method": {"name": "r²SCAN, from cells of slightly less and more volume with the shape and atoms relaxed, at 0 K", "program": "dft", "known_error": "In our tests of r²SCAN on three strongly magnetic metals, the net moment's fall with pressure was within 12% of the measured one in two of them, but three times too small in YFe₂, and in 29 crystals whose d ln m/d ln V was 1 or more, another meta-GGA found no magnetic order in half, and typically differed by a factor of two in the rest."}, "caution": "The crystal's structure or ground state is in some doubt; see the notes after the results.", "structure": {"cell": {"a": 3.917, "b": 4.211, "c": 17.777}, "sites": [["Y", "2a", 0, 0, 0], ["Y", "2a", 0, 0, 0.3709], ["Y", "2b", 0, 0.5, 0.6811], ["Zn", "2b", 0, 0.5, 0.2516], ["Si", "2a", 0, 0, 0.5396], ["Si", "2a", 0, 0, 0.8283], ["Si", "2b", 0, 0.5, 0.12]], "relaxed_in": "r²SCAN", "starting_structure": "a calculated one from the Alexandria database"}, "values": {"log_moment_slope_with_log_volume": -0.77, "hydrostatic_bulk_modulus_GPa": 89.9}, "ground_state": {"method": "r²SCAN", "program": "dft", "energy_above_hull_meV_per_atom": 42, "magnetic_order": "ferromagnetic", "kind_of_order_is_decided_in_this_method": false}, "notes_on_the_results": {"notes": ["With 2% less and more volume (steps of 0.02 in ln V), and the shape and atoms relaxed, in the same magnetic order, the pressure changes by +1.87 and −1.72 GPa, which is a bulk modulus of 89.9 GPa. Each 1% of volume changes a by 0.27%, b by 0.42% and c by 0.31%.", "The integral of the spin density's size, which is 0.08 μB per atom, changes by +1.51% when squeezed and by −1.56% when stretched, so d ln m/d ln V is −0.77. The net moment changes by +0.009 and −0.009 μB per formula unit.", "The remaining notes are on the crystal's structure and ground state.", "The magnetic order is undecided, since a rougher run with opposed spins, which are slight within the atomic spheres, ended near or below parallel spins and wasn't followed up. DFT often gives a metal weak moments that the real one lacks, so this one's may not be real."]}, "run_times": {"this_property": ["r²SCAN relaxation in a fixed cell, 6 runs (7 atoms, 640 k-points, spin-polarised): from 29 s (3 steps) to 56 s (4 steps) on 16 vCPUs (Intel Xeon), summing to 4.1 min."]}}